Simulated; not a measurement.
{"formula": "Cd(CH4N2S)2(SCN)2·2H2O", "space_group": "P-1", "property": "Seebeck coefficient against doping and temperature", "of": {"carriers": "holes"}, "method": {"name": "Boltzmann equation at a constant relaxation time, on HSE06's bands with spin–orbit coupling, as our own script fitted them to its levels and r²SCAN's", "program": "The DFT code and BoltzTraP2 26.3.1", "known_error": "In our only tests with gaps over 1 eV in r²SCAN, on three oxides and TiCoSb, whose gaps reach 2.2 eV, it fell short of all 14 measured coefficients, typically by a third. Our checks add no k-points between the lines that a note describes, so a value can occasionally be off by several times what they show, above all where many bands cross near an edge, as in a supercell."}, "notes": ["Each mass is that of one parabolic band with as many holes and the same conductivity or Seebeck coefficient.", "The values without an axis are for grains of all orientations side by side. In so low a symmetry the axes are the conductivity's principal ones, which are found anew at each doping and temperature.", "While one sign of carrier conducts, the coefficient depends on how the relaxation time changes with energy, and not on its length. The second set of values has scattering in proportion to the density of states, which in doped crystals missed measurements by more, nearly always falling short, and sometimes had the wrong sign.", "The highest power factor is sought among the dopings of 10¹⁷ to 10²¹ per cm³ that give the coefficient the carriers' own sign, and leave the Fermi level within 0.5 eV of the gap.", "Doping only moves the Fermi level in the static crystal's bands, which is crude at 10²¹ per cm³. Phonon drag and polarons are left out, and whether the crystal can be so doped or so heated isn't calculated.", "The remaining notes are on the crystal's structure and ground state.", "The gap in r²SCAN+rVV10 is typically 20 to 30% too narrow, by our tests."], "caution": "Some of these results are doubtful; see the notes after them.", "values": {"net_doping_per_cm3": [1e+18, 1e+19, 1e+20, 1e+21], "seebeck_coefficient_microvolt_per_K": {"300 K": [697, 498, 300, 104], "600 K": [733, 535, 336, 128], "900 K": [753, 554, 355, 150]}, "seebeck_coefficient_with_scattering_by_density_of_states_microvolt_per_K": {"300 K": [660, 461, 263, 70], "600 K": [714, 515, 316, 113], "900 K": [740, 541, 342, 139]}, "seebeck_coefficient_by_axis_microvolt_per_K": {"best conducting": {"300 K": [698, 500, 302, 109], "600 K": [737, 538, 339, 133], "900 K": [752, 554, 355, 148]}, "second": {"300 K": [688, 490, 291, 89], "600 K": [722, 524, 324, 116], "900 K": [743, 545, 346, 141]}, "third": {"300 K": [720, 522, 323, 118], "600 K": [746, 547, 348, 138], "900 K": [781, 582, 384, 184]}}, "conductivity_over_relaxation_time_1e18_per_ohm_m_s": {"300 K": [0.0042, 0.042, 0.41, 3.2], "600 K": [0.0023, 0.023, 0.23, 1.9], "900 K": [0.0016, 0.016, 0.16, 1.3]}, "conductivity_over_relaxation_time_by_axis_1e18_per_ohm_m_s": {"best conducting": {"300 K": [0.0075, 0.075, 0.73, 5.7], "600 K": [0.0043, 0.042, 0.42, 3.4], "900 K": [0.0029, 0.029, 0.29, 2.4]}, "second": {"300 K": [0.0042, 0.042, 0.4, 2.9], "600 K": [0.0021, 0.021, 0.21, 1.6], "900 K": [0.0014, 0.014, 0.13, 1.1]}, "third": {"300 K": [0.0011, 0.011, 0.11, 0.91], "600 K": [0.00067, 0.0067, 0.066, 0.56], "900 K": [0.0005, 0.0049, 0.049, 0.42]}}, "fermi_level_below_the_valence_band_top_eV": {"300 K": [-0.16, -0.1, -0.04, 0.03], "600 K": [-0.37, -0.25, -0.13, 0.0], "900 K": [-0.6, -0.42, -0.24, -0.04]}, "conductivity_mass_in_electron_masses": {"300 K": [6.6, 6.7, 6.8, 8.9], "600 K": [12, 12, 12, 15], "900 K": [18, 18, 18, 22]}, "seebeck_mass_in_electron_masses": {"300 K": [4.8, 4.8, 4.7, 3.7], "600 K": [3.2, 3.2, 3.1, 2.5], "900 K": [2.5, 2.5, 2.4, 2.0]}, "highest_power_factor_over_relaxation_time_1e10_W_per_m_K2_s": {"300 K": 5.0, "600 K": 3.9, "900 K": 3.3}, "doping_at_that_power_factor_per_cm3": {"300 K": 4e+20, "600 K": 5e+20, "900 K": 6e+20}, "seebeck_coefficient_at_that_power_factor_microvolt_per_K": {"300 K": 189, "600 K": 200, "900 K": 203}, "gap_of_these_bands_eV": 4.73}, "structure": {"cell": {"a": 5.76, "b": 7.15, "c": 8.66, "alpha": 75.14, "beta": 77.95, "gamma": 89.74}, "sites": [["Cd", "1a", 0, 0, 0], ["C", "2i", 0.0767, 0.2039, 0.5646], ["C", "2i", 0.4949, 0.2272, 0.0258], ["O", "2i", 0.3088, 0.5721, 0.6831], ["N", "2i", 0.1527, 0.8458, 0.4002], ["N", "2i", 0.1701, 0.3281, 0.4224], ["N", "2i", 0.3062, 0.1471, 0.0765], ["H", "2i", 0.0651, 0.3797, 0.3423], ["H", "2i", 0.2255, 0.9452, 0.2947], ["H", "2i", 0.2567, 0.7861, 0.4793], ["H", "2i", 0.2858, 0.593, 0.7922], ["H", "2i", 0.3061, 0.4312, 0.6999], ["H", "2i", 0.3475, 0.3639, 0.39], ["S", "2i", 0.2424, 0.6621, 0.0414], ["S", "2i", 0.2591, 0.1133, 0.6981]], "relaxed_in": "r²SCAN+rVV10", "starting_structure": "a measured one from the Crystallography Open Database"}, "ground_state": {"method": "r²SCAN+rVV10", "program": "dft", "energy_above_hull_meV_per_atom": 88, "magnetic_order": "none"}, "notes_on_the_results": {"notes": ["The holes are so heavy that they may hop rather than move in bands, which the calculation assumes.", "The bands are r²SCAN's, corrected by a fit to HSE06's own levels at 38 k-points. Near the edges the fit misses a point that is left out of it by about 2 meV, on average.", "The bands have a gap of 4.73 eV, against a gap of 3.95 eV in r²SCAN with spin–orbit coupling.", "Within 0.3 eV of their top, the valence bands have maxima at the zone-boundary point k = (0, 0.5, 0.5) (one valley). Here k is in the reciprocal axes of the conventional cell. Valleys with a barrier of under 15 meV between them count as one. Where two bands cross, the interpolation can make the crossing look like a valley.", "The sums count the calculated bands' states within 1.2 eV of the band edges, with BoltzTraP2's limit on the Fermi function's argument (fd._FD_XMAX) set to 60. For the second set, our script finds the mean squared velocity at each energy in bins of 0.005 meV, on up to eight randomly shifted k-meshes.", "BoltzTraP2 interpolated the bands from 788 k-points that symmetry leaves distinct, and misses further points near the edges by about 1 meV. The crystal's lattice planes lie up to 8.2 Å apart, so each k-point near a band edge was put on a line of 16 across the zone, at right angles to those planes. As a check, the sums were repeated with lines of half as many, and with a Fourier series that is smoother from one line to the next, each time with other random shifts. That changes the given tables of Seebeck coefficients and conductivities by 1% or less, with a coefficient's size taken as at least 86 μV/K and at most 500.", "The remaining notes are on the crystal's structure and ground state.", "Its volume ends 5% smaller than in the measured structure from which it began. The calculation leaves out thermal and zero-point expansion."]}, "run_times": {"this_property": ["r²SCAN single point, 2 runs (29 atoms): 7 s (36 k-points) and 13 s (128 k-points) on 16 vCPUs (AMD EPYC).", "r²SCAN single point with band energies, 4 runs (29 atoms, 36 k-points): from 8 s (bands at 45 k-points) to 11 s (bands at 71 k-points) on 16 vCPUs (AMD EPYC), summing to 38 s.", "r²SCAN+SOC single point with band energies, 5 runs (29 atoms, 36 k-points): from 17 s (bands at 7 k-points) to 63 s (bands at 96 k-points) on 16 vCPUs (AMD EPYC), summing to 3.4 min.", "Gaussian-process model of a hybrid's correction to the bands, 3 runs: 1 to 2 s each on 4 vCPUs (Intel Xeon), summing to 5 s.", "HSE06+SOC single point with band energies, 2 runs (29 atoms, 12 k-points, light settings): 94 s (bands at 13 k-points) and 2.2 min (bands at 18 k-points) on 16 vCPUs (AMD EPYC).", "r²SCAN+SOC single point with band energies, 5 runs (29 atoms, 36 k-points): from 1.7 min (bands at 107 k-points) to 2.0 min (bands at 106 k-points) on 16 vCPUs (Intel Xeon), summing to 9.5 min.", "BoltzTraP2, band interpolation and Boltzmann transport, 3 runs (29 atoms, 13 bands): from 17 s (396 irreducible k-points) to 31 s (788 irreducible k-points) on 4 vCPUs (AMD EPYC), summing to 76 s.", "BoltzTraP2, band interpolation and search for valleys (29 atoms, 13 bands, 260 irreducible k-points): 2 s on 4 vCPUs (AMD EPYC).", "Together these used 4.8 vCPU-hours."]}}